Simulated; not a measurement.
{"formula": "Bi2CdO2Se2", "space_group": "P4_2/nmc", "property": "refractive index and optical absorption", "method": {"name": "r²SCAN with spin–orbit coupling, by independent particles, with the shift that would give HSE06's gap without the coupling, and without excitons, local fields or phonons", "program": "dft", "known_error": "In our tests it missed 15 measured gaps of compounds of Tl, Pb or Bi by 0.4 eV on average, mostly too low, and eight refractive indices were 4% too high."}, "notes": ["Each transition is smeared by 0.1 eV, which limits how well an onset is placed.", "The remaining notes are on the crystal's structure and ground state.", "Without spin–orbit coupling, the gap in r²SCAN of a compound of Pb, Bi or Po can be far wider than the real one, as it is in PbTe and Bi₂Te₃.", "With spin–orbit coupling a gap in r²SCAN is usually too narrow, so it needn't be nearer the real one than the gap without."], "caution": "Some of these results are doubtful; see the notes after them.", "values": {"refractive_index_at_long_wavelengths": 3.08, "electronic_permittivity": 9.48, "refractive_index_at_589_nm": 3.75, "refractive_index_at_589_nm_by_polarisation": {"across c": 3.92, "along c": 3.41}, "birefringence_at_long_wavelengths": 0.239, "birefringence_at_589_nm": 0.508, "abbe_number": null, "onset_of_direct_absorption_at_1_per_μm_eV": 1.77, "onset_above_band_gap_eV": 0.31, "onset_of_direct_absorption_at_10_per_μm_eV": 2.29, "direct_absorption_at_589_nm_per_μm": 3.9, "efficiency_of_an_ideal_solar_cell_0.5_μm_thick_by_direct_absorption_percent": 21.9}, "structure": {"origin_choice": 2, "cell": {"a": 3.947, "c": 18.782}, "sites": [["Bi", "4d", 0.25, 0.25, 0.0662], ["Cd", "2a", 0.75, 0.25, 0.75], ["O", "4c", 0.75, 0.25, 0.5008], ["Se", "4d", 0.25, 0.25, 0.345]], "relaxed_in": "r²SCAN", "starting_structure": "a calculated one, made by putting other elements into a structure from the Materials Project or the Crystallography Open Database and relaxing it with the learned potential PET-OMat"}, "ground_state": {"method": "r²SCAN", "program": "dft", "energy_above_hull_meV_per_atom": 20, "magnetic_order": "none"}, "notes_on_the_results": {"notes": ["Every transition is moved up by 0.39 eV, which without the coupling would make the least direct gap 2.08 eV, as in HSE06. The coupling narrows r²SCAN's least direct gap by 0.42 eV, to 1.27 eV, which the shift makes 1.67 eV. It narrows r²SCAN's band gap by 0.29 eV, and the same change turns the 1.75 eV in HSE06 into 1.46 eV.", "Some polarisation reaches 1 per μm at 1.73 eV, and at 2.17 eV all of them do, a spread of 0.44 eV. By axis, it is first reached at 1.73 eV across c and 2.17 eV along c.", "Up to 9 eV, the mean ε₂, smoothed by 0.1 eV, has a peak of 13 at 3.3 eV.", "Light of 589 nm lies above the direct gap, so the index there is the real part of a complex one, which we haven't tested and which can change fast with the wavelength. The mean index rises by 0.3279 from 656 to 486 nm, for an Abbe number of 8.4, which doesn't count, since the crystal absorbs at or near those wavelengths.", "Sunlight (AM1.5G) offers 30.4 mA/cm² above the band gap of 1.46 eV, of which a film 500 nm thick on a mirror, with no reflection at its front, absorbs 20.6 by direct transitions. With only the radiative loss of a perfect absorber with that gap, a film's efficiency would be 21.9%.", "Without the coupling, by the same functional and shift, absorption would reach 1 per μm at 2.13 eV, which is 0.38 eV above its band gap of 1.75 eV; the spread between polarisations would be 0.42 eV; at 589 nm the absorption would be 0.57 per μm and the index 3.37; a film's efficiency would be 15.4%."]}, "run_times": {"this_property": ["r²SCAN single point (14 atoms, 128 k-points): 29 s on 4 vCPUs (Intel Xeon).", "HSE06 single point with band energies (14 atoms, 50 k-points, bands at 6 k-points): 16 s on 16 vCPUs (AMD EPYC).", "r²SCAN+SOC single point with band energies (14 atoms, 32 k-points, with a search for the band edges over many further k-points): 11 s on 16 vCPUs (Intel Xeon).", "r²SCAN+SOC single point with independent-particle optics (14 atoms, 50 k-points, 3,200-point k-mesh for the optics, 300 bands): 5.0 min on 16 vCPUs (AMD EPYC).", "r²SCAN single point with independent-particle optics (14 atoms, 50 k-points, 3,200-point k-mesh for the optics, 150 bands): 36 s on 16 vCPUs (AMD EPYC).", "r²SCAN single point with independent-particle optics (14 atoms, 50 k-points, 150 bands, k·p interpolation between the k-points): 70 s on 4 vCPUs (Intel Xeon).", "Together these used 1.7 vCPU-hours."]}}